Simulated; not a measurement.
{"formula": "Zr2InN", "space_group": "R-3m", "property": "surface energy and work function", "of": {"face": "(1 0 -1 1)", "termination": "half a plane of N, with Zr at 0.78 Å beneath it as cut"}, "method": {"name": "r²SCAN on a slab", "program": "dft", "known_error": "In our r²SCAN tests, work functions were 0.2 eV too low on average and up to 0.7 (37 faces of 16 crystals), and five elements' mean surface energies within 21% of measurement; compounds' are untested."}, "notes": ["The surface stress is rough: in our test on one face of a metal, it went from 0.8 to 1.9 N/m with the mesh and the thickness.", "The cut leaves half of one plane on each side, and a face that ends in a whole plane can have very different values.", "The cut breaks 20.2 Zr–Zr (3.15 to 3.28 Å), 12.1 Zr–N (2.27 Å), 8.1 In–In (3.28 Å) and 8.1 Zr–In (3.13 Å) bonds per nm², for the two new faces together.", "The slab is bare and stoichiometric. A learned potential (PET-OMat) chose its cut and starting positions, from which r²SCAN relaxed it. A reconstruction may have been missed, and no other thickness was tried."], "caution": "The crystal's structure or ground state is in some doubt; see the notes after the results.", "structure": {"cell": {"a": 3.283, "c": 22.471}, "sites": [["Zr", "6c", 0, 0, 0.2226], ["In", "3a", 0, 0, 0], ["N", "3b", 0, 0, 0.5]], "relaxed_in": "r²SCAN", "starting_structure": "a calculated one from the Alexandria database", "slab": {"atoms": 48, "thickness_A": 16.9, "surface_cell": {"a": 6.57, "b": 7.73, "gamma": 102.3}}}, "values": {"surface_energy_J_per_m2": 1.62, "work_function_eV": 4.07, "tensile_surface_stress_averaged_over_directions_N_per_m": 0.8, "outer_atoms_move_out_from_slab_middle_A": {"N": -0.23}}, "ground_state": {"method": "r²SCAN", "program": "dft", "energy_above_hull_meV_per_atom": 37, "magnetic_order": "none"}, "notes_on_the_results": {"notes": ["Another cut of this face gives 1.74 J/m², as the mean of its two sides.", "The remaining notes are on the crystal's structure and ground state.", "The crystal lies 37 meV per atom above another structure of this formula, one from the Materials Project in space group P6_3/mmc."]}, "run_times": {"this_property": ["The learned potential PET-OMat, first guess at the structure, which DFT may not use (4 atoms): 10 s on 4 vCPUs (AMD EPYC).", "The learned potential PET-OMat, screening and relaxations of candidate slabs, 3 runs (at most 112 atoms): from 19 s (1 face) to 1.9 min (13 faces) on 16 vCPUs (AMD EPYC), summing to 2.8 min.", "r²SCAN relaxation in a fixed cell, 3 runs (cell with vacuum): from 35 s (24 atoms, 55 k-points, 7 steps) to 77 s (24 atoms, 55 k-points, 6 steps) on 16 vCPUs (AMD EPYC), summing to 3.0 min.", "r²SCAN relaxation in a fixed cell (8 atoms, 121 k-points, cell with vacuum, 4 steps): 8 s on 4 vCPUs (AMD EPYC).", "r²SCAN single point, 4 runs: from 26 s (8 atoms, 1,449 k-points) to 81 s (48 atoms, 63 k-points, cell with vacuum) on 16 vCPUs (AMD EPYC), summing to 3.6 min.", "r²SCAN single point, 4 runs: from 19 s (8 atoms, 289 k-points, cell with vacuum) to 62 s (4 atoms, 3,094 k-points) on 4 vCPUs (AMD EPYC), summing to 2.8 min.", "Together these used 2.7 vCPU-hours.", "These runs were for 4 cuts of its faces together."]}}